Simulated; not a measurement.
{"formula": "Cu3VTe2Se2", "space_group": "Cmm2", "property": "Seebeck coefficient against doping and temperature", "of": {"carriers": "holes"}, "method": {"name": "Boltzmann equation at a constant relaxation time, on HSE06's bands with spin–orbit coupling, as our own script fitted them to its levels and r²SCAN's", "program": "The DFT code and BoltzTraP2 26.3.1", "known_error": "In our tests on 16 doped crystals with gaps under 1 eV in r²SCAN, it missed 66 measured coefficients by 20 μV/K in the median, and nine in ten by under 70."}, "notes": ["BoltzTraP2 interpolated the bands from 373 k-points that symmetry leaves distinct, and misses further points near the edges by about 3 meV.", "Each mass is that of one parabolic band with as many holes and the same conductivity or Seebeck coefficient. Those are of the holes alone, and count the undoped crystal's own among them.", "The values without an axis are for grains of all orientations side by side.", "While one sign of carrier conducts, the coefficient depends on how the relaxation time changes with energy, and not on its length. The second set of values has scattering in proportion to the density of states, which in doped crystals missed measurements by more, nearly always falling short, and sometimes had the wrong sign.", "Doping only moves the Fermi level in the static crystal's bands, which is crude at 10²¹ per cm³. Phonon drag and polarons are left out, and whether the crystal can be so doped or so heated isn't calculated.", "The remaining notes are on the crystal's structure and ground state.", "r²SCAN puts Cu's and Ag's filled d levels too high, so such a compound's gap is typically 0.6 to 1.1 eV too narrow, and can close."], "caution": "Some of these results are doubtful; see the notes after them.", "structure": {"cell": {"a": 8.005, "b": 8.27, "c": 5.734}, "sites": [["Cu", "2a", 0, 0, 0], ["Cu", "4c", 0.25, 0.25, 0.4843], ["V", "2a", 0, 0, 0.4897], ["Te", "4d", 0.2613, 0, 0.7469], ["Se", "4e", 0, 0.2317, 0.2541]], "relaxed_in": "r²SCAN", "starting_structure": "a calculated one from the Materials Project"}, "values": {"seebeck_coefficient_microvolt_per_K": null}, "ground_state": {"method": "r²SCAN", "program": "dft", "energy_above_hull_meV_per_atom": 2, "magnetic_order": "none"}, "notes_on_the_results": {"notes": ["The fit to HSE06's levels misses by more than our check allows. So the figures are only a guide, and aren't counted as this crystal's values.", "The bands are r²SCAN's, corrected by a fit to HSE06's own levels at 62 k-points. Near the edges the fit misses a point that is left out of it by about 31 meV, on average.", "The bands have a gap of 1.18 eV, against a gap of 0.65 eV in r²SCAN with spin–orbit coupling.", "Within 0.3 eV of their top, the valence bands have maxima at the zone-boundary point k = (0, 1, 0.5) (one valley) and at the zone-boundary point k = (0, 1, 0.5) (one valley, 0.25 eV lower). Here k is in the reciprocal axes of the conventional cell. Near the conduction band's bottom the fit misses one of HSE06's own levels by 110 meV. Valleys with a barrier of under 15 meV between them count as one.", "The undoped crystal's own electrons and holes change the coefficient by 10 μV/K or more up to 10¹⁸ per cm³ at 900 K, and the second set's often at heavier doping and lower temperature too. Those values hang on the gap, and on giving electrons and holes the same relaxation time.", "The undoped values hang on the gap, and the coefficient above all on the assumption that electrons and holes have the same relaxation time. At 300 and 600 K the gap is too wide for the sums to give them.", "The highest power factor is sought among the dopings of 10¹⁷ to 10²¹ per cm³ that give the coefficient the carriers' own sign, and leave the Fermi level within 0.5 eV of the gap. At 300 and 600 K it is still rising at one of those limits. At 300 and 600 K its coefficient is under 100 μV/K in size, so the carriers' own conduction of heat would leave a poor thermoelectric."]}, "run_times": {"this_property": ["r²SCAN+SOC single point with band energies, 8 runs (8 atoms, 96 k-points): from 16 s (bands at 58 k-points) to 77 s (bands at 101 k-points) on 16 vCPUs, summing to 5.8 min.", "Gaussian-process model of a hybrid's correction to the bands, 5 runs: 2 to 4 s each on 4 vCPUs (AMD EPYC), summing to 14 s.", "HSE06+SOC single point with band energies, 4 runs (8 atoms, 3×3×3 k-mesh, light settings): from 3.4 min to 4.0 min (both of those: bands at 12 k-points) on 16 vCPUs (Intel Xeon), summing to 15 min.", "BoltzTraP2, band interpolation and Boltzmann transport (8 atoms, 16 bands, 373 irreducible k-points): 8 s on 4 vCPUs (AMD EPYC).", "BoltzTraP2, band interpolation and search for valleys (8 atoms, 16 bands, 373 irreducible k-points): 4 s on 4 vCPUs (AMD EPYC).", "Together these used 5.5 vCPU-hours."]}}